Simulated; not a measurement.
{"formula": "Tl6VBr8", "space_group": "Fm-3m", "property": "Bader charges", "method": {"name": "r²SCAN+U+rVV10 (U = 1 eV on V), with Bader's analysis of the density", "program": "our DFT code", "known_error": "In our tests on over 100 crystals, our DFT code's and VASP's mean charges of an element differed by 0.01 e in the median, and by about 0.3 e at most, in perchlorates, where our DFT code's match a calculation with all the electrons."}, "notes": ["A Bader charge is not an oxidation state: in a salt it's usually smaller, and in an alloy it also counts how the atoms share the space.", "Our own script averages the atoms' charges, and gives any maximum of the density on a bond between two like atoms of a non-metal or metalloid to those atoms.", "The values leave out spin–orbit coupling.", "The remaining notes are on the crystal's structure and ground state.", "In our tests on five chlorides and bromides, the gap in r²SCAN with a U was up to 1.5 eV too narrow.", "With spin–orbit coupling a gap in r²SCAN+U+rVV10 is usually too narrow, so it needn't be nearer the real one than the gap without.", "r²SCAN+U+rVV10 can choose the wrong magnetic order, or give one to a crystal that really has none."], "caution": "The crystal's structure or ground state is in some doubt; see the notes after the results.", "values": {"mean_charges_e": {"Tl": 0.68, "V": 1.37, "Br": -0.68}, "mean_basin_volumes_Å3": {"Tl": 32.9, "V": 12.9, "Br": 37.1}}, "structure": {"cell": {"a": 13.04}, "sites": [["Tl", "24d", 0, 0.25, 0.25], ["V", "4a", 0, 0, 0], ["Br", "8c", 0.25, 0.25, 0.25], ["Br", "24e", 0.2071, 0, 0]], "relaxed_in": "r²SCAN+U+rVV10 (U = 1 eV on V)", "starting_structure": "a calculated one, made by putting other elements into a structure from the Materials Project or the Crystallography Open Database and relaxing it with the learned potential PET-OMat"}, "ground_state": {"method": "r²SCAN+U+rVV10", "program": "our DFT code", "energy_above_hull_meV_per_atom": 61, "magnetic_order": "antiferromagnetic", "kind_of_order_is_decided_in_this_method": false}, "notes_on_the_results": {"notes": ["The basins leave out 9% of the cell, where the density is under 0.001 electrons per bohr³.", "The remaining notes are on the crystal's structure and ground state.", "The magnetic order is undecided, since the lowest states are too close to rank with confidence. The spins lie 9.2 Å or more apart and hardly couple, so they would be paramagnetic at all but the lowest temperatures.", "The gap depends on the order: in r²SCAN+U+rVV10 and on the same k-points, another state, with a net moment of 3.0 μB per formula unit, has a gap that is 0.05 eV narrower.", "The ground state's band edges weren't searched for again with spin–orbit coupling, so its gap with that may be too wide."]}, "run_times": {"this_property": ["Our DFT code, r²SCAN+U+rVV10 single point with Bader charges (30 atoms, 32 k-points, spin-polarised): 72 s on 16 vCPUs (Intel Xeon)."]}}